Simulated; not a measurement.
{"reaction": "AlCl2(hfac) → AlCl2 + hfac", "what": "Loss of hfac from dichloro(hexafluoroacetylacetonato)aluminium as a radical, in the gas", "ligands": {"hfac": "hexafluoroacetylacetonato"}, "about": "Each species is calculated as one uncharged molecule in vacuum, in its lowest form found, whatever its form in a real solid, liquid or vapour. Molecules are chosen to fill series, and some have never been made.", "series": ["Loss of hfac from MCl2(hfac) as a radical, in the gas", "Loss of X from AlCl2X as a radical, in the gas", "Loss of hfac from Al(hfac)Z2 as a radical, in the gas"], "method": {"program": "The DFT code, in Gaussian basis sets, with all electrons and scalar relativity (X2C).", "structures": "Shapes, conformers and spins were searched with the learned potential OrbMol-v2. The lowest few of each spin were then relaxed in PBE0-D3(BJ), which also gave the harmonic vibrations. That used x2c-TZVPPall on C and H, and the energies' basis on other atoms.", "energies": "Single points on those structures, each with a search for lower electronic states, in x2c-TZVPPall (quadruple zeta from K on) with added diffuse functions, and with no counterpoise correction. Open shells are unrestricted, and so is a singlet where that lowers it. Each species has the spin that is lowest in ωB97M-V, which is the main method. ωB97M(2) is a double hybrid.", "CCSD(T)": "On restricted Hartree–Fock orbitals, in x2c-TZVPPall, plus MP2's change on going to x2c-QZVPPall with added diffuse functions. Hf to Hg instead have cc-pwCVTZ-PP and cc-pwCVQZ-PP, with core potentials. The valence is correlated, with any shells just under it, and the rest is frozen. It isn't extrapolated to a complete basis.", "thermal_terms": "An ideal gas at 1 bar, of rigid rotors with PBE0-D3(BJ)'s unscaled harmonic vibrations. The entropy of modes under about 100 cm⁻¹ is damped by Grimme's formula. Only one conformer counts, so entropies and free energies of floppy molecules are rough. All the methods share these terms, and the spin–orbit shift.", "charges_and_bond_orders": "Intrinsic charges and spin populations come from the DFT code's own form of intrinsic atomic orbitals, and bond orders are Wiberg–Mayer indices in similar orbitals.", "spin_orbit_coupling": "Only degenerate radicals' first-order lowering is counted, from their PBE0 orbitals, or for a free atom from the DFT code's built-in PBE atom."}, "check_against_measurements": "This reaction counts as unchecked, as the check had too few cases like it. On 36 measured main-group bond enthalpies (nearly all to H, halogens or alkyls, and none of them to Ga or In), ωB97M-V is off by a mean of 10 kJ/mol (3.1%), and passes the marks that were set beforehand.", "check_of_the_search": "Of 139 random reactions that were searched again, with 2.5 times the effort and other random starts, 0 of 263 species and 2 of 32 saddles came out over 4 kJ/mol lower. The largest fall in a barrier was 41 kJ/mol (13%). The reaction enthalpies moved by a mean of 0.1 kJ/mol (0.04%). That leaves out 1 whose repeat hadn't ended.", "products_less_reactants": {"enthalpy_at_298_K_kJ_per_mol": {"ωB97M-V": 577.7, "PBE0-D3(BJ)": 558.2, "r²SCAN-D4": 562.2, "ωB97M(2)": 573.4, "CCSD(T)": 574.2}, "agreement": "The 5 values agree on its sign. They span 19 kJ/mol, or 3% of ωB97M-V's.", "its_parts_kJ_per_mol": {"ωB97M-V electronic energy": 590.4, "spin–orbit shift": 0.0, "PBE0-D3(BJ) zero-point energy": -15.1, "heating to 298 K": 2.4}, "PBE0-D3(BJ)_entropy_at_298_K_J_per_mol_K": 221, "ωB97M-V_Gibbs_energy_at_1_bar_kJ_per_mol": {"298 K": 512, "500 K": 465, "700 K": 419}, "D3(BJ)_dispersion's_part_of_PBE0's_value_kJ_per_mol": 12.2}, "the_broken_bond_in_PBE0-D3(BJ)": {"ligand": "hfac", "binds": "by 2 of its 2 possible donor atoms", "distances_Å": {"Al–O": [1.824, 1.824]}, "sum_of_those_bonds'_orders": 0.91, "ligand's_intrinsic_charge_e": -0.4, "ligand's_Bader_charge_e": -0.87, "electronic_energy_to_part_the_unrelaxed_fragments_kJ_per_mol": 610, "their_relaxation_afterwards_kJ_per_mol": {"the rest": -1, "the ligand": -40}}, "ceilings_on_the_rate": {"method": "A rough ceiling, as no path was searched: the equilibrium constant, times the rate at which the two products would rejoin if every collision of hard spheres 5 Å across did so, and at most kT/h. A barrier to rejoining, a change of spin or the need to line up makes the real rate lower, perhaps by powers of ten. It's the forward rate alone, in the high-pressure limit, so a small molecule at a reactor's pressure can be far slower, and a surface far faster. The rates aren't checked against measurements, and an error of 10 kJ/mol changes one 8-fold at 300 °C. The methods share their entropies, whose error can be tenfold too, and isn't in the spread.", "200 °C": {"log10_of_the_rate_per_s": {"ωB97M-V": -42.4, "PBE0-D3(BJ)": -40.2, "r²SCAN-D4": -40.7, "ωB97M(2)": -41.9, "CCSD(T)": -42.0}, "spread_across_methods_in_powers_of_ten": 2.2, "in_ωB97M-V": {"set_by": "the products' parting", "ΔH_kJ_per_mol": 577, "log10_of_the_prefactor_of_exp(−ΔH/RT)_per_s": 21.3}}, "300 °C": {"log10_of_the_rate_per_s": {"ωB97M-V": -31.3, "PBE0-D3(BJ)": -29.5, "r²SCAN-D4": -29.8, "ωB97M(2)": -30.9, "CCSD(T)": -30.9}, "spread_across_methods_in_powers_of_ten": 1.8, "in_ωB97M-V": {"set_by": "the products' parting", "ΔH_kJ_per_mol": 576, "log10_of_the_prefactor_of_exp(−ΔH/RT)_per_s": 21.2}}, "400 °C": {"log10_of_the_rate_per_s": {"ωB97M-V": -23.4, "PBE0-D3(BJ)": -21.9, "r²SCAN-D4": -22.2, "ωB97M(2)": -23.1, "CCSD(T)": -23.2}, "spread_across_methods_in_powers_of_ten": 1.5, "in_ωB97M-V": {"set_by": "the products' parting", "ΔH_kJ_per_mol": 575, "log10_of_the_prefactor_of_exp(−ΔH/RT)_per_s": 21.2}}}, "species": [{"species": "AlCl2(hfac)", "name": "dichloro(hexafluoroacetylacetonato)aluminium", "formula": "C5HAlCl2F6O2", "spin": "singlet", "starts_relaxed": {"by the learned potential": 24, "by DFT, until clearly higher": 3}, "in_PBE0-D3(BJ)": {"bonds_to_the_centre": [{"ligand": "Cl", "count": 2, "distances_Å": {"Al–Cl": 2.084}, "bond_order": 0.91, "relaxed_force_constant_N_per_m": 263, "ligand's_intrinsic_charge_e": -0.39}, {"ligand": "hfac", "count": 1, "binds": "by 2 of its 2 possible donor atoms", "distances_Å": {"Al–O": [1.824, 1.824]}, "sum_of_those_bonds'_orders": 0.91, "ligand's_intrinsic_charge_e": -0.4}], "angles_degrees": {"Cl–Al–Cl": [121], "Cl–Al–O": [110], "O–Al–O": [94]}, "centre's_charge_e": {"intrinsic": 1.17, "Bader": 2.49}, "dipole_moment_D": 3.84, "highest_filled_level_eV": -8.93, "orbital_gap_eV": 4.91, "zero_point_energy_kJ_per_mol": 189.2, "entropy_at_298_K_J_per_mol_K": 530, "strongest_harmonic_infrared_bands_[cm⁻¹,km/mol]": [[1218, 490], [1253, 545], [1278, 509], [1509, 291], [1698, 439]], "atoms_Å": "Al 0.000 0.000 0.000; Cl 1.013 1.524 0.997; Cl -2.045 -0.281 0.281; F 1.761 0.794 -4.061; C 1.146 -0.378 -3.945; F -0.062 -0.281 -4.488; F 1.841 -1.288 -4.622; C 1.018 -0.750 -2.461; O 0.364 0.090 -1.784; C 1.597 -1.918 -1.986; C 1.478 -2.250 -0.643; C 2.116 -3.540 -0.111; F 2.739 -4.214 -1.074; F 1.177 -4.322 0.410; F 3.000 -3.245 0.835; O 0.877 -1.581 0.242; H 2.136 -2.565 -2.656"}}, {"species": "AlCl2", "name": "aluminium dichloride", "formula": "AlCl2", "spin": "doublet", "⟨S²⟩_in_ωB97M-V": 0.751, "starts_relaxed": {"by the learned potential": 8, "by DFT, until clearly higher": 3}, "in_PBE0-D3(BJ)": {"bonds_to_the_centre": [{"ligand": "Cl", "count": 2, "distances_Å": {"Al–Cl": 2.101}, "bond_order": 1.0, "relaxed_force_constant_N_per_m": 241, "ligand's_intrinsic_charge_e": -0.36}], "angles_degrees": {"Cl–Al–Cl": [119]}, "centre's_charge_e": {"intrinsic": 0.72, "Bader": 1.63}, "centre's_intrinsic_spin_population": 0.83, "dipole_moment_D": 1.49, "highest_filled_level_eV": -6.72, "orbital_gap_eV": 3.38, "zero_point_energy_kJ_per_mol": 7.0, "entropy_at_298_K_J_per_mol_K": 290, "strongest_harmonic_infrared_bands_[cm⁻¹,km/mol]": [[144, 7], [456, 46], [571, 169]], "atoms_Å": "Al 0.000 0.000 0.000; Cl 0.997 0.455 -1.792; Cl 0.917 -1.303 1.369"}}, {"species": "hfac", "name": "the neutral radical of the hexafluoroacetylacetonato ligand", "formula": "C5HF6O2", "smiles": "[O]C(=CC(=O)C(F)(F)F)C(F)(F)F", "spin": "doublet", "⟨S²⟩_in_ωB97M-V": 0.775}], "run_times": ["search over shapes, conformers and spins, with the learned potential OrbMol-v2, 3 runs (3 to 17 atoms): 9 to 67 s each on 4 vCPUs (AMD EPYC).", "PBE0-D3(BJ) relaxations and vibrations, in the DFT code, 2 runs (14 to 17 atoms): 222 to 648 s each on 8 vCPUs (AMD EPYC).", "single points in four functionals, with PBE0's charges and bond orders, in the DFT code, 2 runs (14 to 17 atoms): 73 to 225 s each on 8 vCPUs (AMD EPYC).", "PBE0-D3(BJ) relaxations and vibrations, in the DFT code (3 atoms): 31 s on 4 vCPUs (AMD EPYC).", "single points in four functionals, with PBE0's charges and bond orders, in the DFT code (3 atoms): 10 s on 4 vCPUs (AMD EPYC).", "CCSD(T) in a triple-zeta basis, and MP2 in a quadruple-zeta one, in the DFT code (17 atoms): 46 s on one H200.", "CCSD(T) in a triple-zeta basis, and MP2 in a quadruple-zeta one, in the DFT code (3 atoms): 8 s on 4 vCPUs (AMD EPYC).", "CCSD(T) in a triple-zeta basis, and MP2 in a quadruple-zeta one, in the DFT code (14 atoms): 47 s on one H100.", "PBE0-D3(BJ) single points of the two unrelaxed fragments, in the DFT code (14 atoms): 32 s on 8 vCPUs (AMD EPYC)."]}